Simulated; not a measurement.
{"formula": "C9H10O2", "space_group": "P2_1", "property": "relaxed structure and formation energy", "method": {"name": "r²SCAN+rVV10", "program": "dft", "known_error": "On molecular and organic crystals with hydrogen in our tests, none with a Hubbard U, it put 14 formation energies 0.1 eV per atom below their measured enthalpies, and made volumes 5% too small, on average. Its competing phases and elements may have used any of our builds. Put on one zero, their energies agreed within 0.13 meV per atom in nine of ten, but about one magnetic run in fifty ended in another state."}, "notes": ["The hull is built from a list of measured and predicted phases of these elements, in the same method. Most of those were relaxed by a learned potential and then loosely by DFT, which in a few left the potential's cell as it was.", "The formation energy leaves out zero-point energy, which matters with so much hydrogen.", "The cohesive energy is relative to free atoms, and not to free molecules.", "An organic compound can lie far above the hull and still keep, since its bonds change only over high barriers.", "The groups are judged by their atoms' distances, and leave out bonds to metals.", "A label such as C1 counts that element's sites, in the structure's order.", "The formation energy is relative to graphite, H₂ molecules and O₂ molecules.", "Our list of phases has no other structure of this formula, so none was compared.", "In a crystal of molecules, the gap in r²SCAN+rVV10 was typically 35 to 45% narrower than by G₀W₀ in our tests."], "values": {"formation_energy_eV_per_atom": -0.263, "energy_above_hull_meV_per_atom": 134, "cohesive_energy_eV_per_atom": 4.95, "band_gap_eV": 4.32, "gap_is_direct": true, "least_direct_gap_eV": 4.32, "density_g_per_cm3": 1.35, "volume_Å3_per_atom": 8.8, "magnetic_order": "none", "covalent_groups_of_non_metals_per_formula_unit": {"C9H10O2": 1}, "dimensions_of_bonding": 0, "is_polar": true, "nearest_neighbours_Å": {"H–O": 1.01, "C–H": 1.08, "C–O": 1.23, "C–C": 1.39}, "neighbours": {"C1": "3 H at 1.09 Å and 1 C at 1.53 Å", "C2, C3, C6, C8 and C9": "1 H at 1.08 Å and 2 C at 1.39 to 1.40 Å (C–C–C 120 to 121°)", "C4": "1 H at 1.09 Å and 3 C (1 at 1.51, 1 at 1.52 and 1 at 1.53 Å)", "C5": "3 C (1 at 1.39, 1 at 1.40 and 1 at 1.52 Å)", "C7": "2 O at 1.23 and 1.31 Å (122° apart) and 1 C at 1.51 Å", "H1, H2, H3, H4, H5, H6, H7, H9 and H10": "1 C at 1.08 to 1.09 Å", "H8": "1 O at 1.01 Å, facing 1 O at 1.61 Å (O–H···O 164°)", "O1": "1 H at 1.01 Å and 1 C at 1.31 Å", "O2": "1 C at 1.23 Å"}, "lowest_mixture_of_other_formulas": [{"formula": "CH4", "space_group": "I-43m", "share_of_atoms": 0.357, "formation_energy_eV_per_atom": -0.258, "structure_is_from": "the Materials Project"}, {"formula": "C", "share_of_atoms": 0.357}, {"formula": "H2O", "space_group": "R-3", "share_of_atoms": 0.286, "formation_energy_eV_per_atom": -1.067, "structure_is_from": "the Materials Project"}], "energy_above_that_mixture_meV_per_atom": 134}, "measured": ["Measured at 173 K: a = 6.376 Å, b = 7.170 Å, c = 8.628 Å and β = 100.64° (Lemmerer et al., Acta Crystallographica B, 2008; COD 2104247). The relaxed volume is 4.6% smaller. In the measured cell, the relaxed fractional coordinates put every atom but H within 0.08 Å of its measured place, and every H within 0.23 Å. A measured place of H is often rough, above all where it was found with X-rays, which hardly see H and put it too near the atom that it is bonded to.", "Measured: volume 9.37 Å³/atom (173 K, diffraction).", "Measured: volume 9.23 Å³/atom (173 K, diffraction)."], "structure": {"cell": {"a": 6.284, "b": 7.071, "c": 8.45, "beta": 100}, "sites": [["C", "2a", 0.0342, 0, 0.1338], ["C", "2a", 0.0659, 0.4662, 0.5363], ["C", "2a", 0.099, 0.4747, 0.3779], ["C", "2a", 0.1939, 0.537, 0.8343], ["C", "2a", 0.215, 0.5486, 0.6581], ["C", "2a", 0.2817, 0.5625, 0.3401], ["C", "2a", 0.3461, 0.3841, 0.9108], ["C", "2a", 0.3959, 0.6398, 0.6187], ["C", "2a", 0.4309, 0.6459, 0.4609], ["H", "2a", -0.0204, 0.413, 0.2841], ["H", "2a", 0.0359, -0.0004, 0.0049], ["H", "2a", 0.0765, 0.8955, 0.4367], ["H", "2a", 0.0969, 0.8648, 0.1833], ["H", "2a", 0.1426, 0.1117, 0.1884], ["H", "2a", 0.2557, 0.6688, 0.8922], ["H", "2a", 0.308, 0.5667, 0.2166], ["H", "2a", 0.3859, 0.1132, 0.9204], ["H", "2a", 0.4266, 0.2157, 0.5671], ["H", "2a", 0.5094, 0.7078, 0.713], ["O", "2a", 0.287, 0.2128, 0.8628], ["O", "2a", 0.4888, 0.9153, 0.9908]], "relaxed_in": "r²SCAN+rVV10", "before_relaxation": {"source": "a measured one from the Crystallography Open Database", "space_group": "P2_1", "cell": {"a": 6.376, "b": 7.17, "c": 8.628, "beta": 100.64}, "sites": [["C", "2a", 0.0271, 0, 0.14], ["C", "2a", 0.073, 0.4636, 0.5383], ["C", "2a", 0.1032, 0.473, 0.383], ["C", "2a", 0.1979, 0.5347, 0.8304], ["C", "2a", 0.2183, 0.5439, 0.6577], ["C", "2a", 0.2791, 0.5599, 0.3465], ["C", "2a", 0.3462, 0.3862, 0.9104], ["C", "2a", 0.3943, 0.6342, 0.6189], ["C", "2a", 0.4259, 0.6407, 0.4641], ["H", "2a", 0.0009, 0.4188, 0.3015], ["H", "2a", 0.0261, 0.0018, 0.0263], ["H", "2a", 0.0486, 0.9013, 0.4377], ["H", "2a", 0.0772, 0.8781, 0.1831], ["H", "2a", 0.1228, 0.0977, 0.1916], ["H", "2a", 0.2472, 0.657, 0.8798], ["H", "2a", 0.2997, 0.5642, 0.2403], ["H", "2a", 0.375, 0.1267, 0.925], ["H", "2a", 0.4516, 0.2008, 0.5605], ["H", "2a", 0.4945, 0.6924, 0.6996], ["O", "2a", 0.2892, 0.2159, 0.8651], ["O", "2a", 0.4949, 0.9177, 0.9934]]}}, "notes_on_the_results": {"notes": ["DFT reaches this structure both by itself and after a learned potential has taken the relaxation's first steps. No distortion of lower symmetry was looked for, except any that an order of spins or orbitals brings, so the crystal may be unstable against one.", "The strongest bonds, judged by their lengths, form separate C₉H₁₀O₂ groups, and the shortest contact between those is H–O at 1.61 Å. Between atoms other than H it is O–O at 2.59 Å.", "No moments survive from a start with parallel spins.", "The band gap is direct, at the zone-boundary point k = (0, 0, 0.5). The valence bands are as high at Γ, to within 0.01 eV. Here k is in the reciprocal axes of the conventional cell."]}, "run_times": {"relaxation_and_ground_state": ["The learned potential PET-MAD, first guess at the structure, which DFT may not use (42 atoms): 24 s on 4 vCPUs (AMD EPYC).", "r²SCAN+rVV10 single point, 2 runs (42 atoms, 24 k-points, spin-polarised): 12 to 14 s each on 16 vCPUs (AMD EPYC).", "r²SCAN+rVV10 relaxation, 3 runs (42 atoms): from 17 s (18 k-points, 9 steps) to 22 s (24 k-points, 12 steps) on 16 vCPUs (AMD EPYC), summing to 58 s.", "r²SCAN+rVV10 single point with band energies, 3 runs (42 atoms, 24 k-points): from 9 s (bands at 30 k-points) to 17 s (bands at 85 k-points) on 16 vCPUs (AMD EPYC), summing to 37 s.", "Together these used 34 vCPU-minutes."]}}